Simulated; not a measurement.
{"formula": "Rb2Cu2VTe4", "space_group": "C222", "property": "relaxed structure and formation energy", "method": {"name": "r²SCAN+rVV10", "program": "dft"}, "notes": ["A learned potential took the relaxation's first steps, and DFT finished it. No distortion of lower symmetry was looked for, except any that an order of spins or orbitals brings, so the crystal may be unstable against one.", "The values with spin–orbit coupling rest on a further run, with no atom moved and the spins started along c. All the others leave it out.", "The hull is built from a list of measured and predicted phases of these elements, in the same method. Most of those were relaxed by a learned potential and then loosely by DFT, which in a few left the potential's cell as it was.", "In our tests the cohesive energies of 22 transition metals missed by 0.4 eV per atom on average, and a compound carries its elements' errors in proportion.", "The states at the Fermi level are averaged over about 0.1 eV.", "A label such as Cu1 counts that element's sites, in the structure's order.", "The formation energy is relative to bcc Rb, fcc Cu, bcc V and trigonal Te.", "Our list of phases has no other structure of this formula, so none was compared.", "r²SCAN+rVV10 can give a metal moments that are too large, or that the real one lacks, and can choose the wrong order."], "caution": "Some of these results are doubtful; see the notes after them.", "structure": {"cell": {"a": 6.123, "b": 14.312, "c": 6.124}, "sites": [["Rb", "4k", 0.25, 0.25, 0.252], ["Cu", "2a", 0, 0, 0], ["Cu", "2c", 0.5, 0, 0.5], ["V", "2b", 0, 0.5, 0], ["Te", "8l", 0.2481, 0.3998, 0.7524]], "relaxed_in": "r²SCAN+rVV10", "before_relaxation": {"source": "a guess, made by putting other elements into another crystal's structure, and relaxing or resizing it with learned potentials", "space_group": "C222", "cell": {"a": 6.117, "b": 14.86, "c": 6.114}, "sites": [["Rb", "4k", 0.25, 0.25, 0.2511], ["Cu", "2a", 0, 0, 0], ["Cu", "2c", 0.5, 0, 0.5], ["V", "2b", 0, 0.5, 0], ["Te", "8l", 0.2456, 0.4012, 0.7547]]}}, "values": {"formation_energy_eV_per_atom": -0.661, "energy_above_hull_meV_per_atom": 0, "cohesive_energy_eV_per_atom": 3.43, "band_gap_eV": 0.0, "states_at_fermi_level_per_eV_per_atom": 0.28, "unenhanced_sommerfeld_coefficient_mJ_per_K2_per_mol_of_atoms": 0.67, "density_g_per_cm3": 5.32, "volume_Å3_per_atom": 29.81, "magnetic_order": "ferromagnetic", "kind_of_order_is_decided_in_this_method": false, "net_moment_μB_per_formula_unit": 1.0, "formation_energy_with_spin_orbit_eV_per_atom": -0.655, "band_gap_with_spin_orbit_eV": 0.0, "states_at_fermi_level_with_spin_orbit_per_eV_per_atom": 0.29, "dimensions_of_bonding": 3, "is_polar": false, "nearest_neighbours_Å": {"V–Te": 2.58, "Cu–Te": 2.59, "Rb–Te": 3.73}, "neighbours": {"Rb": "8 Te (2 at 3.73, 4 at 3.74 and 2 at 3.75 Å) [RbTe₈ cube]", "Cu1": "4 Te at 2.59 Å and 2 V at 3.06 Å [CuTe₄ tetrahedron]", "Cu2": "4 Te at 2.60 Å and 2 V at 3.06 Å [CuTe₄ tetrahedron, angles 107 to 113°]", "V": "4 Te at 2.58 Å and 4 Cu at 3.06 Å [VTe₄ tetrahedron]", "Te": "1 V at 2.58 Å, 2 Cu at 2.59 and 2.60 Å and 4 Rb (1 at 3.73, 2 at 3.74 and 1 at 3.75 Å)"}, "lowest_mixture_of_other_formulas": [{"formula": "RbCu2Te2", "space_group": "I4/mmm", "share_of_atoms": 0.556, "formation_energy_eV_per_atom": -0.502, "structure_is_from": "OQMD"}, {"formula": "VTe", "space_group": "P6_3/mmc", "share_of_atoms": 0.222, "formation_energy_eV_per_atom": -0.633, "structure_is_from": "the Materials Project"}, {"formula": "Rb2Te2", "space_group": "Pbam", "share_of_atoms": 0.222, "formation_energy_eV_per_atom": -1.033, "structure_is_from": "the Materials Project"}], "energy_above_that_mixture_meV_per_atom": -12}, "notes_on_the_results": {"notes": ["Through its 4 Te, each Cu shares edges with 2 V, and corners with 4 Cu (Cu–Te–Cu 113°). Through its 4 Te, V shares edges with 4 Cu. That count leaves out Rb.", "The relaxed crystal is itself among the listed phases, one built by analogy with a form of Cs₂Cu₂VTe₄.", "The magnetic order is undecided, since the lowest states are too close to rank with confidence.", "It has no gap, as the valence and conduction bands overlap, by at least 0.66 eV.", "With spin–orbit coupling it has no gap, as the valence and conduction bands, of both spins together, overlap by at least 0.72 eV. Without it there is none, as they overlap by at least 0.66 eV. The two overlaps come from different k-points, so a change in them needn't all be the coupling's."], "on_the_method": {"known_error": "On compounds with a large volume per atom in our tests, it missed measured formation enthalpies by 0.06 eV per atom and volumes by 1.7% on average. Its competing phases and elements may have used any of our builds. Put on one zero, their energies agreed within 0.13 meV per atom in nine of ten, but about one magnetic run in fifty ended in another state."}}, "run_times": {"relaxation_and_ground_state": ["The learned potential PET-OMat, first guess at the structure, which DFT may not use (9 atoms): 7 s on 4 vCPUs (Intel Xeon).", "r²SCAN+rVV10 single point, 2 runs (9 atoms): 22 s (36 k-points, spin-polarised) and 34 s (200 k-points, light settings) on 4 vCPUs (Intel Xeon).", "r²SCAN+rVV10 single point, 14 runs (spin-polarised): from 13 s (9 atoms, 200 k-points, light settings) to 2.4 min (36 atoms, 80 k-points) on 16 vCPUs (Intel Xeon), summing to 11 min.", "r²SCAN+rVV10 relaxation (9 atoms, 144 k-points, spin-polarised, 5 steps): 36 s on 16 vCPUs (Intel Xeon).", "r²SCAN+rVV10 single point with band energies, 5 runs (9 atoms, 320 k-points, spin-polarised): from 27 s (bands at 17 k-points) to 83 s (bands at 166 k-points) on 16 vCPUs (Intel Xeon), summing to 3.5 min.", "r²SCAN+rVV10 single point with density of states (9 atoms, 72 k-points, 576-point k-mesh for the density of states, spin-polarised): 29 s on 16 vCPUs (Intel Xeon).", "r²SCAN+rVV10+SOC single point with density of states (9 atoms, 72 k-points, 576-point k-mesh for the density of states): 75 s on 16 vCPUs (Intel Xeon).", "r²SCAN+rVV10+SOC single point with band energies (9 atoms, 72 k-points, bands at 19 k-points): 53 s on 16 vCPUs (Intel Xeon).", "Together these used 4.7 vCPU-hours."]}}